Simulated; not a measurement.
{"formula": "Y3CuSi3", "space_group": "C2/m", "property": "plasma frequency and Fermi velocity", "method": {"name": "r²SCAN", "program": "The DFT code and BoltzTraP2 26.3.1", "known_error": "In our tests on 28 metals, its plasma frequencies missed the measured ones by 13% in the median and were mostly too high, most of all in the magnets Fe and FeSn, at 1.7 and 2.6 times the measured."}, "notes": ["BoltzTraP2 interpolated the bands from 1662 irreducible k-points. The sums over the Fermi surface are at 300 K, without spin–orbit coupling. The plasma frequency is Drude's, unscreened. All electrons are taken to have one mean free path λ, which isn't calculated. Correlations that make electrons heavier are left out.", "These are the figures of the magnetic order that is given, and can change much with that order."], "caution": "The crystal's structure or ground state is in some doubt; see the notes after the results.", "structure": {"cell": {"a": 10.428, "b": 4.223, "c": 13.632, "beta": 110.77}, "sites": [["Y", "4i", 0.034, 0, 0.3802], ["Y", "4i", 0.1034, 0, 0.9228], ["Y", "4i", 0.247, 0, 0.2242], ["Cu", "4i", 0.2532, 0, 0.6004], ["Si", "4i", 0.3694, 0, 0.456], ["Si", "4i", 0.3892, 0, 0.9246], ["Si", "4i", 0.4565, 0, 0.7675]], "relaxed_in": "r²SCAN", "starting_structure": "a calculated one from the Alexandria database"}, "values": {"plasma_frequency_eV": 1.72, "rms_fermi_velocity_1e5_m_per_s": 2.76, "resistivity_times_mean_free_path_1e-16_ohm_m2": 51.2, "lowest_plasma_frequency_eV": 1.37, "highest_plasma_frequency_eV": 2.03, "resistivity_times_mean_free_path_along_best_axis_1e-16_ohm_m2": 33.9, "resistivity_times_mean_free_path_along_worst_axis_1e-16_ohm_m2": 77.9}, "ground_state": {"method": "r²SCAN", "program": "dft", "energy_above_hull_meV_per_atom": 31, "magnetic_order": "antiferromagnetic"}, "notes_on_the_results": {"notes": ["The plasma frequency is 2.03 eV at 13° from c, 1.70 at 13° from the normal to the bc plane and 1.37 along b, with a root mean square of 1.72. On their own k-mesh, these sums have 0.30 states per eV and atom at the Fermi level.", "The resistivity times λ is 33.9 × 10⁻¹⁶ Ω m² at 6° from c, 61.6 at 6° from the normal to the bc plane and 77.9 along b, with a harmonic mean of 51.2.", "The remaining notes are on the crystal's structure and ground state.", "Only some starts reach its moments, and DFT often gives such a metal moments that the real one lacks, so this one's may not be real."]}, "run_times": {"this_property": ["r²SCAN single point with band energies, 9 runs (14 atoms, 400 k-points, spin-polarised): from 67 s (bands at 82 k-points) to 2.7 min (bands at 614 k-points) on 16 vCPUs (AMD EPYC), summing to 18 min.", "BoltzTraP2, band interpolation and Boltzmann transport, 4 runs (14 atoms, 14 bands): from 3 s (82 irreducible k-points) to 15 s (1,662 irreducible k-points) on 4 vCPUs (AMD EPYC), summing to 27 s.", "Together these used 5.0 vCPU-hours."]}}